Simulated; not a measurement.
{"formula": "CuAl5Te8", "space_group": "F-43m", "property": "band gap", "method": {"name": "HSE06, without phonons or spin–orbit coupling, but for the values that name the coupling", "program": "dft", "known_error": "In our tests on 80 compounds of Cu or Ag, HSE06 missed the measured gap by 0.35 eV on average, and was usually too narrow."}, "notes": ["HSE06's band edges were sought on its k-mesh, at points where the ground state's bands lie at or near their edges, and where its own levels pointed to a narrower gap. So a place that symmetry doesn't fix is usually taken from those bands, and is only rough.", "The change that spin–orbit coupling makes to the gap is from HSE06 made self-consistent with it.", "Coordinates of k are in the reciprocal axes of the conventional cell."], "caution": "The crystal's structure or ground state is in some doubt; see the notes after the results.", "structure": {"cell": {"a": 11.46}, "sites": [["Cu", "4a", 0, 0, 0], ["Al", "4c", 0.25, 0.25, 0.25], ["Al", "16e", 0.632, 0.632, 0.632], ["Te", "16e", 0.3837, 0.3837, 0.3837], ["Te", "16e", 0.8704, 0.8704, 0.8704]], "relaxed_in": "r²SCAN+rVV10", "starting_structure": "a calculated one from the Alexandria database"}, "values": {"band_gap_eV": 0.81, "gap_type": "indirect", "valence_top_at": "near k = (0.5, 0.5, 0)", "conduction_bottom_at": "Γ", "least_direct_gap_eV": 1.0, "least_direct_gap_at": "Γ", "band_gap_with_spin_orbit_eV": 0.65, "least_direct_gap_with_spin_orbit_eV": 0.7}, "ground_state": {"method": "r²SCAN+rVV10", "program": "dft", "energy_above_hull_meV_per_atom": 59, "band_gap_eV": 0.53, "band_gap_with_spin_orbit_eV": 0.4, "magnetic_order": "none"}, "notes_on_the_results": {"notes": ["The remaining notes are on the crystal's structure and ground state.", "The crystal lies 59 meV per atom above another structure of this formula, one built by analogy with a form of CuIn₅Te₈, in space group C2."]}, "run_times": {"this_property": ["HSE06 single point, 2 runs (14 atoms, 4×4×4 k-mesh): 40 to 42 s each on 16 vCPUs (Intel Xeon).", "HSE06 single point with band energies (14 atoms, 2×2×2 k-mesh, bands at 2 k-points): 15 s on 16 vCPUs (AMD EPYC).", "HSE06+SOC single point with band energies (14 atoms, 2×2×2 k-mesh, bands at 2 k-points): 82 s on 16 vCPUs (AMD EPYC).", "Together these used 48 vCPU-minutes."]}}